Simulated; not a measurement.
{"formula": "Au2AgGa", "space_group": "P4/mmm", "property": "plasma frequency and Fermi velocity", "method": {"name": "r²SCAN", "program": "The DFT code and BoltzTraP2 26.3.1", "known_error": "In our tests on 28 metals, its plasma frequencies missed the measured ones by 13% in the median and were mostly too high, most of all in the magnets Fe and FeSn, at 1.7 and 2.6 times the measured."}, "notes": ["BoltzTraP2 interpolated the bands from 276 irreducible k-points. The sums over the Fermi surface are at 300 K, without spin–orbit coupling. The plasma frequency is Drude's, unscreened. All electrons are taken to have one mean free path λ, which isn't calculated. Correlations that make electrons heavier are left out."], "values": {"plasma_frequency_eV": 8.29, "rms_fermi_velocity_1e5_m_per_s": 12.2, "resistivity_times_mean_free_path_1e-16_ohm_m2": 9.24, "lowest_plasma_frequency_eV": 7.5, "highest_plasma_frequency_eV": 8.66, "resistivity_times_mean_free_path_along_best_axis_1e-16_ohm_m2": 8.39, "resistivity_times_mean_free_path_along_worst_axis_1e-16_ohm_m2": 11.6}, "structure": {"cell": {"a": 3.142, "c": 6.915}, "sites": [["Au", "2g", 0, 0, 0.2702], ["Ag", "1c", 0.5, 0.5, 0], ["Ga", "1d", 0.5, 0.5, 0.5]], "relaxed_in": "r²SCAN", "starting_structure": "a calculated one from the Alexandria database"}, "ground_state": {"method": "r²SCAN", "program": "dft", "energy_above_hull_meV_per_atom": 87, "magnetic_order": "none"}, "notes_on_the_results": {"notes": ["The plasma frequency is 8.66 eV in the ab plane and 7.50 along c, with a root mean square of 8.29. On their own k-mesh, these sums have 0.30 states per eV and atom at the Fermi level.", "The resistivity times λ is 8.39 × 10⁻¹⁶ Ω m² in the ab plane and 11.6 along c, with a harmonic mean of 9.24."]}, "run_times": {"this_property": ["r²SCAN single point with band energies, 3 runs (4 atoms, 648 k-points): from 7 s (bands at 115 k-points) to 13 s (bands at 320 k-points) on 4 vCPUs (Intel Xeon), summing to 32 s.", "BoltzTraP2, band interpolation and Boltzmann transport, 2 runs (4 atoms, 4 bands): 8 s (115 irreducible k-points) and 11 s (276 irreducible k-points) on 4 vCPUs (Intel Xeon).", "Together these used 3.4 vCPU-minutes."]}}